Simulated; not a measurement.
{"material": "amorphous SiO₂/largely crystalline HfO₂ with an oxide layer of 75% Tl and 25% Lu", "family": "dipole layers between amorphous silica and largely crystalline hafnia", "design": {"dopant": "Tl", "codopant": "Lu", "share": 25}, "added_cations_1e14_per_cm2": {"Lu": 1.81, "Tl": 5.44}, "method": "Learned potentials made this structure. NEP89 quenched the two films, and PET-MAD relaxed them, and then, with every mass set to 25 u, melted the middle of the stack at 5000 K, held it at 3200 K for 4.5 ps, cooled it to 1400 K in 9 ps and then to 100 K, and relaxed it. r²SCAN at 500 eV (PAW, Γ point, dipole correction) then relaxed it for up to 12 steps, towards 0.12 eV/Å. Atoms tagged 0 stayed where the potentials put them, and those tagged 2 moved as one body. The undoped stacks' and crystalline oxides' values were calculated beforehand in the DFT code, with the same PAW files. A threshold shift is the vacuum step of a blank, which is the same stack with a layer of HfO₂, less this stack's.", "check_against_measurements": "This method missed its check: for six elements, differences between mean shifts were 0.32 V off, where 0.25 was allowed and predicting no change gives 0.44. That supports a large change's direction, and not its size. The other quantities are unchecked. No measured shift was compared for Lu. No measured shift was compared for Tl.", "limits": "There is no silicon channel, gate metal or fixed charge, and the layer was put at the interface by hand. The potentials have no explicit long-range electrostatics. PET-MAD's energies favour large dipoles more than r²SCAN's do, so it probably exaggerates differences between layers. The slab's free faces can set its gap. The melt's height is fixed by an assumed volume for each oxide, which the added thickness mostly repeats.", "note": "This is one small glass. Its step scatters from glass to glass by 0.6 to 1.2 V, depending on the layer, so only the mean of many is a prediction. A state's shares are as the DFT code divides it among the atoms, and another division would give other shares.", "zero_of_the_shifts": "The blank only adds HfO₂ to HfO₂, which should shift nothing, yet its vacuum step lies 0.26 ± 0.05 V from that of the stack with no layer, for an unknown cause. So the zero of these shifts is unsure by about that much, and those from the blank were mostly more negative than the measured ones.", "threshold_shift_of_all_cells_V": {"mean": -0.872, "standard_error": 0.071, "cells": 125, "mean_from_the_stack_with_no_layer": -0.607}, "r2SCAN": {"vacuum_step_hafnia_less_silica_eV": -1.415, "slab_gap_eV": 3.581, "highest_filled_state_shares": {"O": 0.63, "Si": 0.0, "Hf": 0.04, "Tl": 0.32, "Lu": 0.0}, "lowest_empty_state_shares": {"O": 0.35, "Si": 0.0, "Hf": 0.29, "Tl": 0.35, "Lu": 0.01}, "threshold_shift_V": 0.126, "largest_force_left_eV_per_angstrom": 0.058, "dopants": {"Lu": {"effective_coordination_number": 5.0, "oxygen_bond_angstrom": 2.223, "share_of_its_oxygens_on_Si": 0.56, "share_of_its_oxygens_on_Hf": 0.56}, "Tl": {"effective_coordination_number": 3.58, "oxygen_bond_angstrom": 2.608, "share_of_its_oxygens_on_Si": 0.35, "share_of_its_oxygens_on_Hf": 0.75}}, "Si_O_Si_bridges": 45, "oxygens_on_one_Si": 7, "O_O_bonds": 0}, "structure_from_the_learned_potentials": {"cell_angstrom": [10.5, 10.5, 29.0], "elements": "O O O Si O Si Si Si Si O O O Si O O Si O O Si O Si O O Si O Si O Si O Si O O O O O Si O O Si O Si O O O O O O Si O O O O O O O Si O Si Si Si Si O Si O O O O O Si O O O O Hf O Hf Hf O O O O O O O O O Hf Hf O O O Hf O Hf O O O O Hf O Hf O O O Hf O Hf Hf O O O O Hf Hf Hf O Hf Hf O Hf O O O Hf Hf Hf O O O Hf O Hf O O O O O O O O Hf O O O O O O O Tl Tl O Lu Tl Lu Tl Tl O Tl", "tags": "10100111100101111100001100001000111111010101001000010001111010110101010022122122122221112121112222212211211121221221111211112212122111212111122211111111111111", "positions_angstrom": [[3.383, 5.37, 9.974], [8.64, 5.703, 7.576], [2.285, 9.827, 9.212], [5.654, 4.928, 6.767], [6.681, 10.021, 8.876], [6.012, 0.966, 9.179], [0.989, 4.263, 12.221], [4.003, 6.728, 10.718], [1.868, 4.974, 9.328], [6.353, 4.644, 8.213], [8.553, 8.902, 7.458], [1.132, 2.652, 12.369], [1.719, 0.686, 8.558], [9.369, 1.918, 10.688], [5.744, 6.054, 10.96], [9.294, 0.353, 11.178], [4.812, 0.664, 10.252], [0.327, 0.196, 11.758], [2.967, 1.622, 5.988], [2.766, 3.223, 5.677], [8.082, 9.222, 8.956], [2.188, 3.916, 8.046], [7.557, 7.863, 9.751], [1.43, 1.362, 11.446], [8.873, 7.211, 5.429], [7.969, 4.474, 8.423], [9.904, 9.843, 5.417], [2.728, 4.519, 6.631], [10.059, 4.758, 12.834], [0.227, 0.651, 5.958], [0.451, 7.987, 6.799], [4.494, 1.259, 5.495], [5.023, 2.123, 12.507], [9.237, 9.929, 9.824], [8.347, 4.283, 9.957], [2.932, 8.382, 9.343], [1.472, 1.645, 9.839], [6.509, 8.067, 12.343], [8.563, 2.838, 6.035], [2.814, 0.727, 11.942], [8.208, 5.837, 6.006], [6.916, 2.07, 9.924], [2.876, 1.287, 7.582], [1.739, 1.287, 20.114], [8.455, 3.114, 7.649], [5.592, 3.574, 5.901], [2.211, 4.981, 13.011], [9.53, 8.482, 6.245], [0.432, 0.506, 7.574], [6.58, 5.996, 5.958], [1.726, 0.815, 5.296], [2.325, 7.515, 10.57], [4.114, 5.325, 6.892], [0.811, 6.047, 8.585], [7.326, 1.817, 5.62], [7.055, 7.143, 11.104], [4.763, 9.881, 12.735], [4.428, 0.769, 11.851], [5.051, 8.3, 13.02], [1.43, 6.865, 7.333], [8.076, 2.86, 10.721], [1.761, 5.754, 6.182], [8.831, 5.815, 13.105], [1.027, 4.489, 10.61], [8.563, 4.352, 5.35], [3.979, 7.165, 12.366], [5.712, 1.647, 7.734], [4.492, 8.037, 9.792], [5.797, 2.002, 6.163], [8.42, 6.458, 11.663], [2.737, 7.598, 7.963], [9.898, 2.016, 5.654], [8.244, 3.042, 21.89], [9.718, 10.041, 23.275], [6.863, 1.245, 19.952], [9.72, 3.041, 23.275], [1.881, 8.291, 22.172], [4.393, 8.413, 19.61], [0.514, 4.789, 23.643], [2.994, 6.541, 21.887], [8.941, 6.244, 19.101], [5.715, 6.543, 21.693], [8.573, 1.293, 23.704], [3.322, 4.791, 23.701], [8.242, 6.544, 21.891], [1.606, 8.218, 20.068], [3.053, 1.313, 18.5], [10.461, 6.57, 15.968], [0.513, 8.292, 23.646], [9.929, 8.155, 16.827], [5.714, 10.042, 21.694], [5.462, 10.096, 19.578], [4.324, 1.261, 20.079], [7.87, 4.737, 18.15], [0.468, 3.041, 21.687], [5.762, 1.291, 23.65], [2.996, 3.042, 21.887], [8.574, 8.294, 23.704], [4.468, 3.04, 23.277], [9.4, 6.9, 14.176], [7.131, 1.293, 22.179], [3.321, 1.292, 23.7], [6.48, 6.445, 17.824], [1.01, 6.053, 17.719], [7.133, 4.792, 22.177], [1.629, 7.079, 14.96], [5.658, 2.871, 19.553], [8.193, 7.9, 18.072], [0.465, 10.04, 21.688], [4.052, 3.144, 18.318], [0.466, 6.542, 21.688], [8.574, 4.794, 23.703], [5.422, 6.724, 19.578], [7.129, 8.293, 22.18], [1.883, 4.79, 22.172], [9.796, 1.073, 19.416], [2.579, 4.656, 18.03], [0.363, 6.696, 19.567], [6.651, 4.752, 19.986], [4.465, 10.041, 23.278], [6.69, 3.15, 17.829], [4.625, 0.143, 17.835], [9.691, 8.591, 19.312], [3.236, 6.006, 14.401], [1.882, 1.292, 22.171], [9.718, 6.542, 23.275], [6.954, 8.461, 19.696], [5.763, 4.791, 23.648], [9.376, 3.583, 18.51], [4.466, 6.54, 23.278], [5.717, 3.041, 21.693], [0.554, 10.011, 19.542], [4.915, 7.691, 14.532], [7.371, 8.41, 16.295], [3.32, 8.291, 23.699], [1.764, 10.307, 17.984], [0.513, 1.292, 23.643], [1.584, 2.826, 18.001], [7.404, 5.353, 13.733], [3.875, 5.715, 19.053], [0.3, 2.814, 19.567], [2.993, 10.042, 21.888], [8.242, 10.042, 21.891], [5.761, 8.291, 23.652], [8.162, 0.042, 12.221], [7.597, 3.218, 12.194], [3.0, 4.962, 16.101], [1.352, 4.789, 19.964], [7.158, 1.387, 13.845], [8.148, 1.135, 17.672], [4.944, 4.855, 14.298], [6.709, 6.582, 15.478], [9.123, 9.566, 14.876], [5.832, 4.291, 12.503], [0.905, 8.188, 12.516], [4.246, 2.722, 15.416], [8.565, 5.642, 16.445], [3.214, 8.474, 17.21]]}, "structure_after_r2SCAN": {"cell_angstrom": [10.5, 10.5, 29.0], "elements": "O O O Si O Si Si Si Si O O O Si O O Si O O Si O Si O O Si O Si O Si O Si O O O O O Si O O Si O Si O O O O O O Si O O O O O O O Si O Si Si Si Si O Si O O O O O Si O O O O Hf O Hf Hf O O O O O O O O O Hf Hf O O O Hf O Hf O O O O Hf O Hf O O O Hf O Hf Hf O O O O Hf Hf Hf O Hf Hf O Hf O O O Hf Hf Hf O O O Hf O Hf O O O O O O O O Hf O O O O O O O Tl Tl O Lu Tl Lu Tl Tl O Tl", "tags": "10100111100101111100001100001000111111010101001000010001111010110101010022122122122221112121112222212211211121221221111211112212122111212111122211111111111111", "positions_angstrom": [[3.375, 5.354, 9.964], [8.64, 5.703, 7.576], [2.281, 9.825, 9.209], [5.654, 4.928, 6.767], [6.681, 10.021, 8.876], [6.001, 0.96, 9.169], [0.989, 4.233, 12.174], [4.007, 6.72, 10.672], [1.864, 4.966, 9.315], [6.353, 4.644, 8.213], [8.553, 8.902, 7.458], [1.114, 2.629, 12.366], [1.719, 0.686, 8.558], [9.369, 1.894, 10.653], [5.737, 6.042, 10.898], [9.292, 0.34, 11.164], [4.779, 0.667, 10.212], [0.317, 0.179, 11.762], [2.967, 1.622, 5.988], [2.766, 3.223, 5.677], [8.082, 9.222, 8.956], [2.188, 3.916, 8.046], [7.548, 7.855, 9.716], [1.421, 1.337, 11.445], [8.873, 7.211, 5.429], [7.969, 4.474, 8.423], [9.904, 9.843, 5.417], [2.728, 4.519, 6.631], [10.072, 4.747, 12.8], [0.227, 0.651, 5.958], [0.451, 7.987, 6.799], [4.494, 1.259, 5.495], [5.007, 2.124, 12.457], [9.252, 9.9, 9.821], [8.343, 4.261, 9.953], [2.947, 8.39, 9.329], [1.465, 1.636, 9.842], [6.513, 8.025, 12.312], [8.563, 2.838, 6.035], [2.808, 0.71, 11.933], [8.208, 5.837, 6.006], [6.906, 2.054, 9.918], [2.876, 1.287, 7.582], [1.688, 1.197, 19.898], [8.455, 3.114, 7.649], [5.592, 3.574, 5.901], [2.241, 4.956, 12.902], [9.53, 8.482, 6.245], [0.432, 0.506, 7.574], [6.58, 5.996, 5.958], [1.726, 0.815, 5.296], [2.348, 7.509, 10.545], [4.114, 5.325, 6.892], [0.811, 6.047, 8.585], [7.326, 1.817, 5.62], [7.044, 7.118, 11.053], [4.785, 9.877, 12.668], [4.416, 0.766, 11.812], [5.05, 8.3, 12.964], [1.43, 6.865, 7.333], [8.074, 2.832, 10.703], [1.761, 5.754, 6.182], [8.817, 5.783, 13.018], [1.007, 4.449, 10.569], [8.563, 4.352, 5.35], [3.994, 7.157, 12.313], [5.712, 1.647, 7.734], [4.505, 8.036, 9.759], [5.797, 2.002, 6.163], [8.417, 6.421, 11.575], [2.737, 7.598, 7.963], [9.898, 2.016, 5.654], [8.184, 2.956, 21.674], [9.657, 9.955, 23.059], [6.802, 1.17, 19.734], [9.659, 2.955, 23.059], [1.82, 8.205, 21.956], [4.346, 8.326, 19.389], [0.453, 4.703, 23.426], [2.933, 6.455, 21.671], [8.89, 6.158, 18.917], [5.654, 6.457, 21.477], [8.512, 1.206, 23.487], [3.261, 4.705, 23.485], [8.182, 6.458, 21.675], [1.558, 8.139, 19.847], [2.997, 1.227, 18.28], [10.431, 6.52, 15.82], [0.452, 8.206, 23.429], [9.927, 8.089, 16.71], [5.653, 9.955, 21.478], [5.408, 10.013, 19.362], [4.26, 1.162, 19.866], [7.825, 4.659, 17.952], [0.406, 2.954, 21.471], [5.701, 1.205, 23.434], [2.935, 2.955, 21.67], [8.512, 8.207, 23.488], [4.407, 2.954, 23.061], [9.335, 6.907, 14.066], [7.07, 1.206, 21.963], [3.26, 1.206, 23.484], [6.436, 6.371, 17.626], [0.966, 5.968, 17.545], [7.072, 4.706, 21.961], [1.576, 7.056, 14.78], [5.599, 2.795, 19.333], [8.15, 7.838, 17.928], [0.404, 9.954, 21.472], [3.992, 3.049, 18.102], [0.404, 6.456, 21.472], [8.513, 4.708, 23.486], [5.365, 6.639, 19.379], [7.068, 8.207, 21.964], [1.822, 4.704, 21.956], [9.746, 0.985, 19.204], [2.514, 4.569, 17.857], [0.305, 6.623, 19.376], [6.618, 4.66, 19.778], [4.404, 9.955, 23.062], [6.627, 3.08, 17.615], [4.576, 0.065, 17.618], [9.626, 8.51, 19.173], [3.208, 6.006, 14.299], [1.821, 1.206, 21.955], [9.658, 6.456, 23.058], [6.901, 8.367, 19.54], [5.702, 4.704, 23.431], [9.315, 3.488, 18.308], [4.405, 6.454, 23.061], [5.656, 2.954, 21.477], [0.503, 9.926, 19.325], [4.888, 7.723, 14.476], [7.366, 8.371, 16.154], [3.26, 8.205, 23.483], [1.702, 10.231, 17.754], [0.452, 1.206, 23.426], [1.52, 2.742, 17.79], [7.402, 5.297, 13.63], [3.86, 5.572, 18.884], [0.244, 2.72, 19.354], [2.932, 9.956, 21.672], [8.181, 9.956, 21.675], [5.7, 8.205, 23.436], [8.144, 0.028, 12.188], [7.6, 3.173, 12.179], [2.9, 4.889, 15.928], [1.306, 4.698, 19.761], [7.174, 1.367, 13.841], [8.089, 1.052, 17.475], [4.966, 4.919, 14.25], [6.673, 6.546, 15.333], [9.174, 9.564, 14.826], [5.82, 4.259, 12.453], [0.71, 8.082, 12.307], [4.272, 2.697, 15.322], [8.549, 5.59, 16.279], [3.175, 8.411, 17.0]]}, "run_times": ["melt and quench of 2 cells with the learned potential PET-MAD, 64 runs (158 atoms): 1,978 to 5,809 s each on 4 vCPUs (AMD EPYC, Intel Xeon).", "r²SCAN relaxation, 126 runs (158 atoms): 113 to 1,008 s each on 16 vCPUs (AMD EPYC, Intel Xeon).", "HSE06 single point, 3 runs (158 atoms): 393 to 486 s each on 16 vCPUs (AMD EPYC)."]}